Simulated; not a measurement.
{"series": "CH2C(O)CHCHCHC* → CH2C(O)CCHCHC* + H*, on the clean faces of conductors", "what_changes": "the face", "about": "These values are gathered from the members' own records, and the series may have further members that aren't given here. A pair of members is compared in the methods that have both. The methods disagree on it if two put it in opposite orders, each by more than any stated margin, and it's otherwise too close to tell if one is within that margin. Signs are counted likewise. A percentage is null where the mean size is within the margin. Agreement between methods doesn't show that they're right.", "quantities": [{"quantity": "the reaction's energy, in eV", "methods_and_checks": ["Plane-wave PAW DFT. rev-vdW-DF2 made the structures and vibrations, from starts that learned potentials proposed, and r²SCAN+rVV10, optB88-vdW and RPBE are single points on those structures. optB88-vdW is close kin to rev-vdW-DF2, so their agreement shows little, and RPBE has no dispersion, so it binds large fragments too weakly. A star marks what is adsorbed. Each fragment is alone in its cell on a clean face, where a film that grows is crowded and rough. Energies are electronic, with no zero-point energy unless they say so. Against 9 binding energies of H, O and small molecules on Ru, Rh and Ir, derived from measurements, the mean absolute error was 0.33 eV (29% of the mean size) in rev-vdW-DF2, 0.49 (43%) in r²SCAN+rVV10, 0.33 (29%) in optB88-vdW and 0.29 (25%) in RPBE. In rev-vdW-DF2, all of them were too strong. RPBE's error is mostly that of NH₃ and two alkanes, which it binds too weakly or not at all. In rev-vdW-DF2, 7 differences between them of over 0.2 eV (0.61 on average) were 25% off, and 100% had the right sign. So rev-vdW-DF2 missed our pass mark (0.2 eV and 25%, with differences under 50% off and 85% right in sign). Trends between faces are barely tested. No measured case had a halogen, a precursor or a large ligand, or was on Mo or a compound."], "members": [{"member": "Pt(111)", "rev-vdW-DF2": 0.13, "r²SCAN+rVV10": 0.11, "optB88-vdW": 0.22, "RPBE": -0.03}, {"member": "Rh(211)", "rev-vdW-DF2": -0.22, "r²SCAN+rVV10": -0.28, "optB88-vdW": -0.2, "RPBE": -0.03}], "agreement": {"margin": 0.05, "all methods but RPBE": {"on_each_member's_sign": {"agree": 2, "disagree": 0}, "on_each_pair's_order": {"agree": 1, "disagree": 0}}, "all methods": {"on_each_member's_sign": {"agree": 0, "disagree": 0, "too_close_to_tell": 2}, "on_each_pair's_order": {"agree": 0, "disagree": 0, "too_close_to_tell": 1}}, "r²SCAN+rVV10 against rev-vdW-DF2": {"on_each_member's_sign": {"agree": 2, "disagree": 0}, "on_each_pair's_order": {"agree": 1, "disagree": 0}, "mean_difference": -0.04, "mean_absolute_difference_as_percent_of_the_mean_size": 22.9, "mean_absolute_difference_in_changes_between_members_as_percent_of_their_mean_size": 11.4}, "optB88-vdW against rev-vdW-DF2": {"on_each_member's_sign": {"agree": 2, "disagree": 0}, "on_each_pair's_order": {"agree": 1, "disagree": 0}, "mean_difference": 0.055, "mean_absolute_difference_as_percent_of_the_mean_size": 31.4, "mean_absolute_difference_in_changes_between_members_as_percent_of_their_mean_size": 20.0}, "RPBE against rev-vdW-DF2": {"on_each_member's_sign": {"agree": 0, "disagree": 0, "too_close_to_tell": 2}, "on_each_pair's_order": {"agree": 0, "disagree": 0, "too_close_to_tell": 1}, "mean_difference": 0.015, "mean_absolute_difference_as_percent_of_the_mean_size": 100.0, "mean_absolute_difference_in_changes_between_members_as_percent_of_their_mean_size": 100.0}}}, {"quantity": "the barrier, as the rise from the reactants to the highest of them, the top and the products, in eV", "methods_and_checks": ["Plane-wave PAW DFT. rev-vdW-DF2 made the structures and vibrations, from starts that learned potentials proposed, and r²SCAN+rVV10, optB88-vdW and RPBE are single points on those structures. optB88-vdW is close kin to rev-vdW-DF2, so their agreement shows little, and RPBE has no dispersion, so it binds large fragments too weakly. A star marks what is adsorbed. Each fragment is alone in its cell on a clean face, where a film that grows is crowded and rough. Energies are electronic, with no zero-point energy unless they say so. Against 15 barriers of small molecules on Ru, Rh, Ir and NiAl, derived from measurements (three are those of functionals that match molecular beams, one of them RPBE), the mean absolute error was 0.41 eV (46% of the mean size) in rev-vdW-DF2, 0.50 (55%) in r²SCAN+rVV10, 0.35 (39%) in optB88-vdW and 0.16 (18%) in RPBE. On average rev-vdW-DF2 put the 7 from the gas 0.56 eV (77%) too low, the 5 splittings on the surface 0.29 eV (31%) too low and the 3 recombinations 0.28 eV (22%) too high. In rev-vdW-DF2, 29 differences between them of over 0.2 eV (0.87 on average) were 58% off, and 86% had the right sign. So rev-vdW-DF2 missed our pass mark (0.2 eV and 25%, with differences under 50% off and 85% right in sign). RPBE met it. Trends between faces are barely tested. No measured case had a halogen, a precursor or a large ligand, or was on Mo or a silicide."], "members": [{"member": "Pt(111)", "rev-vdW-DF2": 0.78, "r²SCAN+rVV10": 1.04, "optB88-vdW": 0.7, "RPBE": 0.38}, {"member": "Rh(211)", "rev-vdW-DF2": 0.87, "r²SCAN+rVV10": 0.86, "optB88-vdW": 0.96, "RPBE": 0.91}], "agreement": {"margin": 0.05, "all methods but RPBE": {"on_each_member's_sign": {"agree": 2, "disagree": 0}, "on_each_pair's_order": {"agree": 0, "disagree": 1}}, "all methods": {"on_each_member's_sign": {"agree": 2, "disagree": 0}, "on_each_pair's_order": {"agree": 0, "disagree": 1}}, "r²SCAN+rVV10 against rev-vdW-DF2": {"on_each_member's_sign": {"agree": 2, "disagree": 0}, "on_each_pair's_order": {"agree": 0, "disagree": 1}, "mean_difference": 0.125, "mean_absolute_difference_as_percent_of_the_mean_size": 16.4, "mean_absolute_difference_in_changes_between_members_as_percent_of_their_mean_size": 300.0}, "optB88-vdW against rev-vdW-DF2": {"on_each_member's_sign": {"agree": 2, "disagree": 0}, "on_each_pair's_order": {"agree": 1, "disagree": 0}, "mean_difference": 0.005, "mean_absolute_difference_as_percent_of_the_mean_size": 10.3, "mean_absolute_difference_in_changes_between_members_as_percent_of_their_mean_size": 188.9}, "RPBE against rev-vdW-DF2": {"on_each_member's_sign": {"agree": 2, "disagree": 0}, "on_each_pair's_order": {"agree": 1, "disagree": 0}, "mean_difference": -0.18, "mean_absolute_difference_as_percent_of_the_mean_size": 26.7, "mean_absolute_difference_in_changes_between_members_as_percent_of_their_mean_size": 488.9}}}]}